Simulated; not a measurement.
{"material": "amorphous C₉₅Si₅ at 3.284 g/cm³", "nominal_atomic_percent": {"C": 95.0, "Si": 5.0}, "how_its_cells_were_made": "Learned potentials (NEPs) cooled 6 melts of about 100 atoms (starting temperature 5400 to 6400 K) at 54 to 750 K/ps, at the stated density. Of several coolings of each, the amorphous one of lowest energy was annealed by the learned potential PET-MAD. The amorphous ones were 5 from NEP89. VASP, in r²SCAN+rVV10 without spin, then relaxed each glass's atoms at 0 K. Springs hindered gas molecules from forming while it was hot. The density is an input. So fast a quench leaves far more dangling bonds than a real film has, and the composition may really crystallise or unmix.", "remarks": ["Some of these results are doubtful; see the notes after them."], "cell": "Number 2 of 5. One cell's values scatter about the glass's.", "atoms_in_the_cell": {"C": 95, "Si": 5}, "structure": {"method": "A learned potential's quench, last relaxed in r²SCAN+rVV10 by our DFT code.", "cubic_cell_side_angstrom": 8.653, "positions_angstrom": {"C": [[0.78, 4.27, 1.9], [0.72, 1.38, 8.04], [4.86, 1.8, 3.34], [3.32, 8.55, 4.02], [6.38, 1.84, 3.82], [5.4, 7.77, 3.17], [2.06, 0.14, 3.32], [4.72, 5.16, 3.46], [2.58, 6.2, 8.3], [2.33, 7.96, 6.4], [5.98, 6.24, 5.33], [1.1, 7.41, 1.14], [2.1, 2.23, 1.79], [7.38, 2.75, 3.13], [8.37, 6.91, 0.54], [8.3, 6.6, 4.31], [6.43, 0.87, 6.15], [3.55, 7.06, 6.26], [4.28, 8.4, 6.18], [4.06, 6.32, 1.47], [4.04, 2.49, 7.23], [0.99, 0.92, 3.79], [5.99, 4.92, 2.69], [3.28, 3.04, 1.76], [4.75, 2.83, 5.72], [1.22, 6.54, 2.38], [8.22, 2.1, 2.04], [3.82, 6.11, 7.42], [8.63, 0.81, 2.73], [0.02, 1.4, 5.91], [3.78, 2.53, 4.54], [1.11, 6.59, 4.82], [7.51, 1.56, 0.82], [6.6, 8.22, 2.28], [4.67, 2.46, 1.9], [8.47, 2.19, 7.24], [8.3, 4.82, 2.52], [7.46, 6.92, 1.81], [3.09, 0.28, 5.43], [3.7, 4.73, 6.93], [6.62, 3.73, 8.21], [7.8, 0.19, 5.82], [8.28, 7.68, 6.81], [2.25, 0.75, 1.91], [1.99, 1.26, 7.73], [2.64, 8.6, 7.77], [6.21, 2.23, 5.34], [7.14, 2.26, 8.1], [2.24, 4.78, 6.4], [7.62, 6.31, 6.7], [1.67, 3.49, 6.7], [2.56, 2.25, 6.79], [2.64, 1.69, 5.38], [2.89, 5.38, 0.93], [8.62, 0.61, 0.32], [6.14, 4.48, 6.9], [1.84, 7.22, 3.54], [1.51, 5.85, 7.28], [8.41, 6.26, 2.81], [0.8, 0.16, 1.5], [1.11, 7.15, 6.34], [4.98, 7.83, 8.39], [3.5, 6.25, 5.05], [7.9, 8.04, 8.29], [4.35, 6.54, 2.92], [6.31, 0.58, 1.13], [4.84, 4.3, 6.02], [4.82, 1.27, 0.99], [0.33, 3.53, 6.99], [2.27, 5.36, 4.99], [4.42, 0.33, 3.12], [0.86, 2.86, 1.77], [3.34, 4.0, 0.61], [6.19, 1.16, 7.6], [7.36, 0.32, 3.34], [3.78, 3.73, 8.0], [4.15, 0.11, 7.59], [6.38, 8.55, 8.47], [4.82, 5.4, 4.93], [4.73, 1.4, 8.01], [7.52, 8.06, 4.51], [5.32, 5.83, 0.72], [5.54, 8.55, 5.61], [3.79, 0.3, 1.67], [1.86, 5.21, 2.01], [2.44, 7.54, 0.21], [7.45, 5.77, 5.23], [3.83, 7.68, 0.9], [6.05, 7.62, 4.65], [3.29, 7.06, 3.83], [7.14, 4.13, 2.83], [1.13, 1.55, 5.03], [6.15, 6.03, 6.89], [5.17, 6.44, 7.98], [6.35, 5.99, 1.67]], "Si": [[3.0, 4.13, 3.53], [7.46, 3.89, 5.7], [5.55, 3.95, 1.04], [0.4, 3.25, 4.18], [8.5, 5.26, 8.0]]}}, "density": {"method": "It's an input.", "g_per_cm3": 3.28}, "pressure": {"method": "The static pressure at that density, in r²SCAN+rVV10 by our DFT code.", "known_error": "It was within 1.5 GPa of VASP's in 19 films. It depends on the quench, and isn't a prediction of a deposited film's stress.", "caution": "Some of these results are doubtful; see the notes after them.", "gpa": 11.4, "notes_on_the_results": {"caution": ["At this density the quenched network is strongly compressed, so the values below aren't those of a film that is free of stress."]}}, "thermal_conductivity": {"method": "Calculated by the harmonic theory of Allen and Feldman, in r²SCAN+rVV10 without spin, by our plane-wave PAW DFT code. That relaxed the cell's atoms again at its volume, to 0.003 eV/Å, and found its force constants by perturbation theory, at 500 eV and the k-point (¼, ¼, ¼). They were interpolated to 4×4×4 wavevectors. The long-ranged forces of the Born charges are left out in this cell, where the filled and empty levels at that k-point, which may be a defect's, lie within 0.5 eV, and the levels there are smeared by 0.05 eV. A mode's diffusivity sums its couplings to the others by the heat flux, and we gave that sum's delta function a Gaussian's standard deviation of 3 meV, which is four spacings of the lower half of the modes. The modes have Bose–Einstein statistics, and the structure is frozen at every temperature. Anharmonicity, the long free paths of sound waves, any electrons' heat and a film's interfaces are left out.", "known_error": "It failed its check, and can read far too low. For 17 films of silicon nitride, silicon and carbon at room temperature, it gave a median 0.7 of the measured value, and 0.4 to 1.0 for eight in ten. It told them apart no better than one constant does. Hydrogenated silicon came out at a third of the measured value, and a bulk diamond-like carbon at under a tenth. Three carbon films read 0.8 to 1.5 at room temperature, and 0.4 to 0.9 at 100 K.", "cautions": ["Some of these results are doubtful; see the notes after them."], "at_300_k_w_per_m_k": 1.99, "along_x_y_and_z_at_300_k_w_per_m_k": [2.07, 1.99, 1.92], "by_temperature_w_per_m_k": {"100 K": 0.404, "150 K": 0.8, "200 K": 1.23, "250 K": 1.63, "300 K": 1.99, "400 K": 2.54, "500 K": 2.92, "600 K": 3.17}, "notes_on_the_results": {"cautions": ["In this cell, halving or doubling the Gaussian changes the value at 300 K by 13%.", "In this cell, halving or doubling the Gaussian changes the value at 100 K by 43%."]}}, "notes_on_the_results": {"remarks": ["1 of the 6 melts ended with crystallites or stacked layers, and is left out."]}, "run_times": ["r²SCAN+rVV10 relaxation, perturbation theory and Allen–Feldman sums in our DFT code (100 atoms): 269 s on 16 vCPUs (AMD EPYC)."]}